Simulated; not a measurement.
{"formula": "K2Ce2US6", "space_group": "C2/m", "property": "altermagnetism and spin splitting", "method": {"name": "r²SCAN+rVV10", "program": "dft", "known_error": "Its classing of a given order agreed with a second analysis for all 137 antiferromagnets in our tests, so it is as sure as the calculated order and structure."}, "notes": ["The values leave out spin–orbit coupling.", "The remaining notes are on the crystal's structure and ground state.", "r²SCAN leaves the 4f electron of trivalent Ce at the Fermi level, which can make an insulator a metal. A partly filled 4f shell has several states in r²SCAN, and a calculation can end in one that is up to 0.1 eV per atom above the lowest.", "A partly filled 5f shell has several states in r²SCAN, and a calculation can end in one that is up to 0.1 eV per atom above the lowest, with another gap and another ranking of the magnetic orders.", "The moments on uranium are the spins alone, without the orbital moment, which opposes the spin and is usually as large or larger. The real moments on uranium, and their order, may be quite different, or they may vanish.", "r²SCAN puts the filled 5f levels of uranium too high and the empty ones too low, so the real gap may be much wider than r²SCAN's.", "r²SCAN+rVV10 can choose the wrong magnetic order, or give one to a crystal that really has none."], "caution": "The crystal's structure or ground state is in some doubt; see the notes after the results.", "structure": {"cell": {"a": 7.228, "b": 12.443, "c": 7.693, "beta": 108.39}, "sites": [["K", "4g", 0, 0.1699, 0], ["Ce", "4h", 0, 0.3342, 0.5], ["U", "2c", 0, 0, 0.5], ["S", "4i", 0.2472, 0, 0.2988], ["S", "8j", 0.2263, 0.1623, 0.7011]], "relaxed_in": "r²SCAN+rVV10", "starting_structure": "a calculated one from the Alexandria database"}, "values": {"is_altermagnet": false, "largest_spin_moment_within_a_sphere_μB": 1.92}, "ground_state": {"method": "r²SCAN+rVV10", "program": "dft", "energy_above_hull_meV_per_atom": 49, "magnetic_order": "antiferromagnetic"}, "notes_on_the_results": {"notes": ["In the calculated order, U spins are opposed in half of the U–U pairs at 7.19 Å and in all at 7.23 Å. In the calculated order, Ce spins are opposed in all of the Ce–Ce pairs at 4.13 Å and in half at 4.18 Å. The real crystal's pattern can be another.", "It isn't an altermagnet, since a translation takes one spin's atoms to the other's, which makes the two spins' bands the same at every k-point. None of the orders that were searched is one.", "The remaining notes are on the crystal's structure and ground state.", "In its magnetic order, a distortion strains the crystal by up to 0.2%, which is averaged out in the structure that is given."]}}